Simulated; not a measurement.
{"formula": "MnAl2", "space_group": "Pnma", "property": "orbital make-up of the electronic states", "method": {"name": "r²SCAN, with Löwdin's projections of the states", "program": "our DFT code", "known_error": "In our tests on 61 crystals, our DFT code and VASP agreed within 0.05 eV on a centre and 1 point on a share nine times in ten, but another choice of orbitals often changes a share by 10 to 60% of itself, and typically moves a centre by 0.1 eV, or by 0.3 for an early metal's d and 0.7 for a metal's p."}, "notes": ["Our DFT code projects the states on free atoms' orbitals, made orthogonal by Löwdin's method, and our own script averages over energy, so counts and shares are approximate.", "A shell's centre is the mean energy of the middle 80% of its filled states, over all its element's atoms, and its marks are the means around their 10% and 90% points. Its count includes its share of the bonds, so a formally empty shell has one too.", "Energies are from the Fermi level, and states are counted down to −12 eV, or −17 for Al 3p. A shell may have gaps between its marks, so its centre is a mean and needn't be a level. Weight in a distant band can pull a mark far out, and the centre too.", "Densities of states are of both spins, and are converged to about 5%, except beside narrow peaks and in dips. Those at the Fermi level are averaged over about 0.1 eV, so beside a steep edge they take in its tail.", "The rest of the states lies in shells that aren't named, such as most elements' outer s, or in no orbital, as between the atoms. Most metals' empty p shells aren't projected on, so their neighbours' counts and shares take in part of that weight.", "The remaining notes are on the crystal's structure and ground state.", "A non-collinear magnetic order, of which none was calculated, may be lower.", "r²SCAN can give a metal moments that are too large, or that the real one lacks, and can choose the wrong order."], "caution": "The crystal's structure or ground state is in some doubt; see the notes after the results.", "structure": {"cell": {"a": 5.36, "b": 3.859, "c": 8.222}, "sites": [["Mn", "4c", 0.1446, 0.25, 0.1027], ["Al", "4c", 0.1115, 0.25, 0.7678], ["Al", "4c", 0.1415, 0.25, 0.4285]], "relaxed_in": "r²SCAN", "starting_structure": "a calculated one from the Alexandria database"}, "values": {"filled_shells": {"Mn 3d": {"electrons_per_atom": 5.9, "centre_eV": -2.64, "lower_mark_eV": -4.4, "upper_mark_eV": -0.8}, "Al 3p": {"electrons_per_atom": 2.3, "centre_eV": -4.23, "lower_mark_eV": -8.4, "upper_mark_eV": -1.1}}, "states_at_the_fermi_level_per_eV_per_atom": 0.37, "mean_states_per_eV_per_atom_in_ranges_from_the_fermi_level": {"−1.5 to 0 eV": 0.47, "−0.3 to 0 eV": 0.34, "0 to 0.3 eV": 0.41, "0 to 1.5 eV": 0.52}, "shares_at_the_fermi_level_percent": {"Mn 3d": 61, "Al 3p": 25, "the rest": 14}, "states_at_the_fermi_level_per_eV_per_atom_of_its_element": {"Mn 3d": 0.68, "Al 3p": 0.14}}, "ground_state": {"method": "r²SCAN", "program": "our DFT code", "energy_above_hull_meV_per_atom": 9, "magnetic_order": "antiferromagnetic"}, "notes_on_the_results": {"notes": ["Within 1.5 eV of the Fermi level the density of states, per eV and atom and averaged over about 0.1 eV, is highest (0.70) at +1.15 eV. Within 1.5 eV of the Fermi level it is lowest (0.33) at −0.15 eV.", "The remaining notes are on the crystal's structure and ground state.", "Against the structure on which the magnetic orders were first compared, the lowest one's relaxation strains the crystal by up to 2.3% and shifts atoms by up to 0.12 Å."]}, "run_times": {"this_property": ["Our DFT code, r²SCAN single point with density of states (12 atoms, 315 k-points, 1,632-point k-mesh for the density of states, spin-polarised): 88 s on 16 vCPUs (Intel Xeon)."]}}